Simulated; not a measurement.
{"formula": "CaPdPtGa5", "space_group": "Imm2", "property": "orbital make-up of the electronic states", "method": {"name": "r²SCAN, with Löwdin's projections of the states", "program": "our DFT code", "known_error": "In our tests on 61 crystals, our DFT code and VASP agreed within 0.05 eV on a centre and 1 point on a share nine times in ten, but another choice of orbitals often changes a share by 10 to 60% of itself, and typically moves a centre by 0.1 eV, or by 0.3 for an early metal's d and 0.7 for a metal's p."}, "notes": ["Our DFT code projects the states on free atoms' orbitals, made orthogonal by Löwdin's method, and our own script averages over energy, so counts and shares are approximate.", "A shell's centre is the mean energy of the middle 80% of its filled states, over all its element's atoms, and its marks are the means around their 10% and 90% points. Its count includes its share of the bonds, so a formally empty shell has one too.", "Energies are from the Fermi level, and states are counted down to −12 eV, or −17 for Ga 4s and Ga 4p. A shell may have gaps between its marks, so its centre is a mean and needn't be a level. Weight in a distant band can pull a mark far out, and the centre too.", "Densities of states are of both spins, and are converged to about 5%, except beside narrow peaks and in dips. Those at the Fermi level are averaged over about 0.1 eV, so beside a steep edge they take in its tail.", "The rest of the states lies in shells that aren't named, such as most elements' outer s, or in no orbital, as between the atoms. Most metals' empty p shells aren't projected on, so their neighbours' counts and shares take in part of that weight.", "The empty d shell of Ca is projected on for the shares, and not for the counts.", "The d shell of Ca is wide enough to take in part of the neighbours' states, so its weight at the Fermi level can be too high.", "These states are calculated without spin–orbit coupling, which would split Pt 5d."], "structure": {"cell": {"a": 3.989, "b": 7.307, "c": 9.935}, "sites": [["Ca", "2a", 0, 0, 0], ["Pd", "2b", 0, 0.5, 0.2415], ["Pt", "2b", 0, 0.5, 0.7536], ["Ga", "2b", 0, 0.5, 0.999], ["Ga", "4d", 0, 0.1938, 0.6394], ["Ga", "4d", 0, 0.1947, 0.3525]], "relaxed_in": "r²SCAN", "starting_structure": "a calculated one from the Open Quantum Materials Database"}, "values": {"filled_shells": {"Pd 4d": {"electrons_per_atom": 9.3, "centre_eV": -3.94, "lower_mark_eV": -5.5, "upper_mark_eV": -2.3}, "Pt 5d": {"electrons_per_atom": 9.0, "centre_eV": -4.05, "lower_mark_eV": -5.9, "upper_mark_eV": -2.1}, "Ga 4s": {"electrons_per_atom": 1.1, "centre_eV": -6.59, "lower_mark_eV": -10.2, "upper_mark_eV": -1.8}, "Ga 4p": {"electrons_per_atom": 2.2, "centre_eV": -3.79, "lower_mark_eV": -8.5, "upper_mark_eV": -0.7}}, "states_at_the_fermi_level_per_eV_per_atom": 0.25, "mean_states_per_eV_per_atom_in_ranges_from_the_fermi_level": {"−1.5 to 0 eV": 0.38, "−0.3 to 0 eV": 0.3, "0 to 0.3 eV": 0.25, "0 to 1.5 eV": 0.28}, "shares_at_the_fermi_level_percent": {"Ga 4p": 57, "Ga 4s": 11, "Pt 5d": 9, "Ca 3d": 9, "Pd 4d": 7, "the rest": 7}, "states_at_the_fermi_level_per_eV_per_atom_of_its_element": {"Ca 3d": 0.18, "Pd 4d": 0.15, "Pt 5d": 0.19, "Ga 4s": 0.043, "Ga 4p": 0.23}}, "ground_state": {"method": "r²SCAN", "program": "our DFT code", "energy_above_hull_meV_per_atom": 58, "magnetic_order": "none"}, "notes_on_the_results": {"notes": ["Within 1.5 eV of the Fermi level the density of states, per eV and atom and averaged over about 0.1 eV, is highest (0.45) at −1.45 eV. Within 1.5 eV of the Fermi level it is lowest (0.23) at +1.45 eV."]}, "run_times": {"this_property": ["Our DFT code, r²SCAN single point with density of states, 2 runs (8 atoms, 10×10×10 k-mesh, 19×19×19 k-mesh for the density of states): 91 s to 1.7 min each on 16 vCPUs (AMD EPYC).", "Of these, the runs added for the analysis of the shells (methods run: r²SCAN) used 24 vCPU-minutes.", "Of these, the runs added for the analysis of the Fermi level (methods run: r²SCAN) used 27 vCPU-minutes.", "A calculation may also rest on runs that weren't added for it."]}}